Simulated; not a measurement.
{"formula": "Ca2ZrPt3Ge4", "space_group": "P-4m2", "property": "optical response and colour of a metal", "method": {"name": "r²SCAN", "program": "dft", "known_error": "In our tests on 21 metals, its reflectance near 633 nm missed the measured one by 4 percentage points in the median, but by 19 to 28 in copper, TiN and AuAl₂, and in an earlier test by 38 in VN."}, "notes": ["The spectrum is that of independent particles, without local fields or spin–orbit coupling. The free electrons' damping isn't calculated, but taken as 0.1 eV. The transitions between bands are smeared by 0.1 eV, and their lifetimes, which would smooth peaks and dips, are left out.", "A reflectance is a flat surface's at normal incidence, and the colour is that of its mirror reflection in daylight. They and ε are means over polarisations. The film is free-standing and has that mean ε, and the sunlight is AM1.5G. The sphere is far smaller than the wavelength, and a value for a range is a mean over photon energy.", "The lowest plasmon is taken as the first energy at which ε₁ rises through zero with an ε₂ under 2, or under 5 if that zero is sharp. The strongest peak of energy loss can lie far higher. Over 8 eV ε₁ often grazes zero, so the plasmon can be many eV wide, and another zero could have counted. Its energy hasn't been tested against measurement."], "structure": {"cell": {"a": 4.212, "c": 11.099}, "sites": [["Ca", "2g", 0, 0.5, 0.2582], ["Zr", "1a", 0, 0, 0], ["Pt", "1b", 0.5, 0.5, 0], ["Pt", "2g", 0, 0.5, 0.6221], ["Ge", "1c", 0.5, 0.5, 0.5], ["Ge", "1d", 0, 0, 0.5], ["Ge", "2g", 0, 0.5, 0.8476]], "relaxed_in": "r²SCAN", "starting_structure": "a calculated one from the Alexandria database"}, "values": {"unscreened_plasma_energy_of_free_electrons_eV": 3.61, "least_unscreened_plasma_energy_over_polarisations_eV": 1.84, "polarisation_of_plasmon_and_onset": "across c", "lowest_plasmon_eV": 15.06, "interband_onset_eV": null, "reflectance_percent": {"450 nm": 47, "550 nm": 54, "633 nm": 53, "650 nm": 52}, "permittivity_at_633_nm": {"ε1": 1.8, "ε2": 20}, "interband_ε2": {"0.5 eV": 64, "0.75 eV": 42, "1 eV": 28, "1.25 eV": 23, "1.5 eV": 16, "2 eV": 20, "3 eV": 9.8, "5 eV": 7.9}, "colour_CIELAB": {"L*": 78, "a*": -1, "b*": 6, "C*": 6}, "sunlight_absorbed_by_an_opaque_piece_percent": 44, "daylight_through_a_10_nm_film_percent": 26, "width_of_hyperbolic_range_eV": 0.0, "absorption_of_a_small_sphere_in_water_um2_per_um3": {"400 to 700 nm": 20, "700 to 1350 nm": 6.7}, "mean_interband_ε2_from_800_to_2500_nm": 32}, "ground_state": {"method": "r²SCAN", "program": "dft", "energy_above_hull_meV_per_atom": 110, "magnetic_order": "none"}, "notes_on_the_results": {"notes": ["The free electrons' plasma energy is 3.61 eV (4.2 across c and 1.8 along c). The plasmon is given for light polarised across c, where the crystal conducts best. That polarisation's ε₁ first rises through zero at 1.72 eV, but with an ε₂ of 16 that is too damped to count as a plasmon. The lowest zero that is sharp, or has little loss, is the plasmon at 15.06 eV.", "Up to 8 eV, the mean ε₂ of the transitions between bands has a local peak of 20 at 2.0 eV. For light polarised across c, the ε₂ of the transitions between bands is already over 1 at 0.3 eV, the lowest energy that is looked at, so no onset is given. A clear window, in which it stays under 1 just above the plasmon, is looked for only where the plasmon lies under 5 eV.", "At 633 nm, by axis, ε is −0.56 + 16i across c and 6.4 + 29i along c. Depending on the polarisation, it reflects 51% across c and 56% along c, a contrast of 6 points by the unrounded values.", "The absorption of a small sphere of it in water has no strong, clear peak between 0.5 and 5 eV, but rises to 53 μm² per μm³ by 5 eV. The sphere's plasmon needs ε₁ near −3.5 and a small ε₂.", "From 4.44 eV to 6.92 eV, ε₁ is negative for one polarisation and positive for another, and that is the widest of several such stretches. But to count as hyperbolic it has to be larger in size than ε₂ in both, and no such range is 0.05 eV wide. Within that stretch it comes nearest at 5.64 eV, where ε is 1.7 + 6.7i across c and −2.4 + 6.4i along c."]}, "run_times": {"this_property": ["r²SCAN single point with independent-particle optics (10 atoms, 300 k-points, 75-point k-mesh for the optics, 160 bands, k·p interpolation between the k-points): 84 s on 4 vCPUs (Intel Xeon)."]}}